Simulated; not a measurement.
{"formula": "Cd3BeS4", "space_group": "I-42m", "property": "point defect", "of": {"defect": "Be vacancy"}, "method": {"name": "r²SCAN supercell at one k-point, searched from several starting structures in PBEsol, corrected for its size, and set against HSE06's band edges", "program": "VASP 6.6.1, with our DFT code for the band edges and the permittivity, and pydefect 0.10.1 for the correction", "known_error": "This sort of defect wasn't checked systematically, but donors' levels deeper than 0.1 eV were 0.4 eV from measured ones on average, and anion vacancies' 0.6 eV, and localised holes were up to 0.8 eV too deep; formation energies were 0.5 eV off for Schottky and Frenkel pairs, nearly all in halides, and a like calculation of neutral oxygen vacancies was 0.8 eV off."}, "notes": ["Charges from +4 to −2 were calculated, in a supercell of 48 atoms whose images lie 10.5 Å apart. There, at one mean-value k-point, away from Γ, VASP relaxed 43 defect structures with PBEsol, and then, with r²SCAN, the best at each charge that the defect held. A relaxation stops, often at its first step in the second functional, once it is predicted to gain under 4 meV more in the first or 8 meV in the second, and that gain is counted. One that runs out of steps may have up to 50 meV left. The size correction (after Kumagai and Oba) uses a static permittivity of 8.9 to 9.2 by axis.", "At a charge of 0 or above, the vacancy's holes can bond the anions around it in many ways. So further starting structures brought those anions together, or moved one towards the empty site. The most promising new structures, if any, were also relaxed in r²SCAN, and count where it finds them clearly lower. A still lower one isn't ruled out.", "The remaining notes are on the crystal's structure and ground state.", "The gap in r²SCAN is typically 20 to 30% too narrow, by our tests."], "caution": "Some of these results are doubtful; see the notes after them.", "values": {"host_band_gap_eV": 2.71, "stable_charges": [2, 0, -1, -2], "further_charges_may_be_stable": true, "transition_levels": [{"charges": "+2/0", "above_valence_band_eV": 0.61, "below_conduction_band_eV": 2.09}, {"charges": "0/-1", "above_valence_band_eV": null, "below_conduction_band_eV": null}, {"charges": "-1/-2", "above_valence_band_eV": 1.33, "below_conduction_band_eV": 1.38, "kind": "hole localised at the defect"}], "formation_energy_with_fermi_level_at_valence_band_top_eV": {"+4": 1.28, "+3": 1.17, "+2": 1.07, "0": 2.29, "-1": 3.34, "-2": 4.67}, "formation_energy_with_fermi_level_in_mid_gap_eV": 1.96, "growth_for_these_energies": {"favours_the_defect": "most", "chemical_potentials_from_elements_at_0_K_eV": {"Be": -2.44}, "in_equilibrium_with": ["the phases into which the crystal would decompose, in its place", "elemental S", "solid BeS from the Materials Project"]}, "opposite_growth": {"chemical_potentials_from_elements_at_0_K_eV": {"Be": -0.82}, "in_equilibrium_with": ["the phases into which the crystal would decompose, in its place", "elemental Cd", "solid BeS from the Materials Project", "solid CdS from the Materials Project"], "adds_to_formation_energy_eV": 1.62}, "unpaired_electrons": {"+2": 0, "0": 0, "-1": 1, "-2": 0}, "capture_of_a_carrier": {"charge_before": -1, "captures": "electron", "zero_phonon_line_eV": 1.37, "relaxation_energy_eV": 0.4, "mean_phonon_energy_meV": 20, "huang_rhys_factor": 19.8, "classical_barrier_to_nonradiative_capture_eV": 0.59, "emission_peak_if_radiative_eV": 0.97, "emission_width_at_300_K_eV": 0.35}}, "structure": {"cell": {"a": 5.634, "c": 11.119}, "sites": [["Cd", "2a", 0, 0, 0], ["Cd", "4d", 0, 0.5, 0.25], ["Be", "2b", 0, 0, 0.5], ["S", "8i", 0.2186, 0.2186, 0.3887]], "relaxed_in": "r²SCAN", "starting_structure": "a calculated one from the Alexandria database"}, "ground_state": {"method": "r²SCAN", "program": "our DFT code", "energy_above_hull_meV_per_atom": 32, "magnetic_order": "none"}, "notes_on_the_results": {"notes": ["Aligned by the mean electrostatic potential, HSE06's valence-band top lies 0.39 eV below r²SCAN's, and its conduction-band bottom 0.16 eV above r²SCAN's, whose gap is 2.15 eV with the supercell's settings. Unless it is said below, a deep level stays put while those edges move, so its depth changes by that edge's shift.", "The level (+2/0) takes more than one electron at once, and there the charge +1 lies at most 0.61 eV higher (which is what a free hole adds to the charge of 0), so the size of any negative U isn't known. The level (0/−1) isn't settled, since if the localised hole comes out too deep, it comes out too near the valence band. The crossing (0/−2) doesn't depend on that, and lies 1.19 eV above the valence-band top. At the level (−1/−2) the hole is localised on a single S (one with 3 Cd neighbours). Its energy is taken from the orbital that it empties, in the distorted cell with that orbital filled, since r²SCAN would spread it out, and moves with the valence-band top from r²SCAN to HSE06.", "At a charge of −2, its 4 nearest S (at first 2.14 Å away) move about 0.05 Å outwards. At a charge of 0, its 4 nearest S (at first 2.14 Å away) move by up to 0.1 Å outwards and 0.3 Å inwards, and two S have formed a bond of 2.09 Å. At a charge of +2, one S atom nearby moves 1.8 Å, into the empty site, and then has 2 S at 2.08 Å. At a charge of −1 the defect has the localised hole. 57% of its orbital is on one S, with 6% on another S nearby. The first S's 3 bonds to Cd, of 2.46 Å, lengthen by between 0.07 and 0.09 Å. The S moves 0.30 Å relative to those neighbours.", "At a charge of +4 it or the atoms near it can rearrange, but the best such structure that was found misses being stable by 0.21 eV where it comes nearest: one S atom nearby moves 1.7 Å towards the site, and then has 2 S at 1.99 to 2.09 Å, while one other S atom moves 1.7 Å towards the site, and 4 atoms have between them formed 3 S–S bonds of 1.99 to 2.10 Å.", "These energies put the crystal 32 meV per atom above its competing phases of other formulas, so it is taken as level with them, which narrows the chemical potentials' range or fixes them.", "At a charge of −1 the defect can capture an electron from the conduction-band bottom, which frees 1.37 eV. The atoms then move, by 4.5 amu^½ Å in mass-weighted distance, and give 0.40 eV to phonons, so the emission peaks at 0.97 eV. Of that relaxation, 0.12 eV is the correction for the cell's size, mostly for the ions' polarisation beyond it. The motion and its forces are only those within the cell. By the forces that set off that motion, the phonons' mean energy is 20 meV, and so the Huang–Rhys factor is 20. That makes the band 0.21 eV wide at half its height in the cold, and 0.35 eV at 300 K. The two states' parabolas cross 0.59 eV up, which is the classical barrier to capture without light. Any error in HSE06's gap passes into these energies. Stiff modes rule the phonons' mean energy, so the Huang–Rhys factor is a lower bound. In our tests in GaN, this method's emission peaks were 0.15 to 0.9 eV too low.", "These numbers aren't settled, and are only for information. Counted from the valence-band top, the runs put the level (0/−1) at 1.04 eV.", "With the Fermi level less than 0.37 eV below the conduction-band bottom its energy is below zero, so it would form until it had pushed the Fermi level back.", "The size correction reaches 2.6 eV, so the energy at a charge of +4 is less sure. The charge −1 is stable by only 0.14 eV, which is within this method's error, so it may not be stable at all. Only the nearest neighbours are listed, so longer bonds may be left out. HSE06 often makes so wide a gap too narrow, by a few tenths of an eV or, in the widest, by over 2 eV, so levels may lie further from one edge or both than is given, and one just inside the true gap may be missed. The edges' error also passes into the formation energies of charged states, and of those with a shallow or localised carrier."]}, "run_times": {"this_property": ["Our DFT code, r²SCAN single point (8 atoms, 75 k-points): 5 s on 4 vCPUs (AMD EPYC 9R45).", "Our DFT code, HSE06 single point with band energies (8 atoms, 75 k-points, bands at 2 k-points): 43 s on 16 vCPUs (Intel Xeon).", "Our DFT code, r²SCAN single point with band energies (8 atoms, 5×5×5 k-mesh, bands at 4 k-points): 8 s on 4 vCPUs (Intel Xeon Platinum 8175M).", "Our DFT code, r²SCAN DFPT Γ-point phonons, permittivity and Born charges with their ground state (8 atoms, 5×5×5 k-mesh, further k-points of its own for the field's response): 28 s on 16 vCPUs (AMD EPYC).", "pydefect, finite-size charge corrections, 44 runs: 2 to 4 s each on 4 vCPUs, summing to 1.8 min.", "Its runs, timed or not, include those on the perfect crystal, and any on an element, but not those behind its hull of competing phases."]}}